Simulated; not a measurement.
{"formula": "FeCoRhPt", "space_group": "I-4m2", "property": "magnetic moments under pressure", "method": {"name": "r²SCAN, from cells of slightly less and more volume with the shape and atoms relaxed, at 0 K", "program": "dft", "known_error": "In our tests of r²SCAN on three strongly magnetic metals, the net moment's fall with pressure was within 12% of the measured one in two of them, but three times too small in YFe₂, and in 29 crystals whose d ln m/d ln V was 1 or more, another meta-GGA found no magnetic order in half, and typically differed by a factor of two in the rest."}, "notes": ["The values leave out spin–orbit coupling.", "The remaining notes are on the crystal's structure and ground state.", "r²SCAN puts the magnetic metals Cr, Fe and Co too low in energy beside many of their compounds, so one that has been made can seem unstable, most of all where that element is among its competing phases.", "The magnetic orders were compared without spin–orbit coupling, which is strong on Rh, and can change which is lowest.", "r²SCAN can give a metal moments that are too large, or that the real one lacks, and can choose the wrong order."], "values": {"log_moment_slope_with_log_volume": 0.47, "hydrostatic_bulk_modulus_GPa": 206}, "structure": {"cell": {"a": 3.866, "c": 7.145}, "sites": [["Fe", "2a", 0, 0, 0], ["Co", "2b", 0, 0, 0.5], ["Rh", "2c", 0, 0.5, 0.25], ["Pt", "2d", 0, 0.5, 0.75]], "relaxed_in": "r²SCAN", "starting_structure": "a calculated one from the Alexandria database"}, "ground_state": {"method": "r²SCAN", "program": "dft", "energy_above_hull_meV_per_atom": 32, "magnetic_order": "ferromagnetic"}, "notes_on_the_results": {"notes": ["With 2% less and more volume (steps of 0.02 in ln V), and the shape and atoms relaxed, in the same magnetic order, the pressure changes by +4.33 and −3.90 GPa, which is a bulk modulus of 206 GPa. Each 1% of volume changes a by 0.45% and c by 0.09%.", "The integral of the spin density's size, which is 1.80 μB per atom, changes by −1.06% when squeezed and by +0.83% when stretched, so d ln m/d ln V is 0.47. The net moment changes by −0.075 and +0.060 μB per formula unit."]}, "run_times": {"this_property": ["r²SCAN relaxation in a fixed cell, 5 runs (4 atoms, 3,888 k-points, spin-polarised, 1 step): 19 to 29 s each on 16 vCPUs (AMD EPYC), summing to 1.8 min."]}}